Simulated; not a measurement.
{"film": "amorphous In–Ga oxide (In:Ga = 1:5)", "defect": "one added F", "series": "Added F atoms in amorphous In–Ga oxide (In:Ga = 1:5), from site to site", "method": "Plane-wave PAW DFT in our DFT code, at the one k-point (¼, ¼, ¼) and at the film's own fixed lattice. r²SCAN found the structures, with the middle of a smooth cutoff at 330 eV in the searches and then at 540 eV. HSE06, DD-PBE0 and HISS are single points at those structures, at 510 eV. DD-PBE0 has 1/ε∞ = 0.298 of exact exchange, by the film's calculated ε∞, and HISS is a double range-separated hybrid. An even number of electrons was relaxed without spin, and then tested for a lower magnetic state in r²SCAN, but not in the hybrids. \"HSE06, relaxed\" is no single point, but has each structure converged again in HSE06. At each charge DFT relaxed starting structures about the site. Where a first round of those gave a form of the wanted sort, with an even number of electrons, a learned potential proposed more. The lowest form of that sort was taken, which needn't be the lowest in the cell. Where hops were searched, it then settled, step by step, into any lower minimum that it reaches with its charge kept, either over less than 0.2 eV or, if that minimum is no hop away, by a way no higher than its lowest hop. The film wasn't annealed about it. Only the ion F⁻ was searched, between the film's atoms or in the place of an O that it pushes out. The first starts lay within about 3.5 Å of the chosen O, and were followed wherever they relaxed to. A formation energy has the Fermi level at the same method's conduction edge, counts F from ½F₂ at rest, and has Kumagai and Oba's correction for a charge's images. The edges are from a 2×2×2 mesh through Γ. Electrons that spread over more than a quarter of the atoms are the band's, and give no value. Atoms' charges and spins, lengths and harmonic wavenumbers are r²SCAN's, the last with all but the defect's own atoms held. A free energy adds the ideal gases, those atoms' modes and an O₂'s spin states, less the chosen O's three modes for each O of the film that those atoms include or replace, and no other change in the film's vibrations or edges. To see whether the glass itself had relaxed, each of r²SCAN's forms was undone and relaxed, which can miss a gain. A form one hop away wasn't, and may include one. It's the end of a hop that was recorded, and others may end lower. In, Ga and Zn count as bonded to O, F or N within 2.65, 2.35 and 2.5 Å, and to Cl within 0.35 more. Two anions are bonded within 2.1 Å, or 2.3 with Cl. A metal's count of O leaves out an added O₂. Its bond to O is broken or made if it passes that length by 0.15 Å on both sides. Coordinates are in Å from the middle of the defect's anions, or from the O that has most of a lone hole, as are a form's distances to the chosen site and to other forms. The film's change leaves out any atom that is added or taken out, with its bonds.", "film's_making": "The film is modelled by 8 cubic, periodic and stoichiometric cells of 180 atoms, with no surface and no hydrogen of their own. A learned potential cooled each from a melt, at 10 K/ps from 1,900 to 700 K, at no pressure. r²SCAN relaxed the cells to zero pressure, though a cube keeps a shear stress of about 1 GPa, and aged them: it put a vacancy (neutral, and +2) or a proton at each O, or a hydride beside each metal atom, relaxed, undid that and relaxed again, and kept any form that was over 0.04 eV lower with no O–O or metal–metal bond. A wider search can still find lower ones. A sputtered or ALD film isn't made so, and its structure may differ.", "known_errors": "At 30 sites of ten such defects in three compositions, r²SCAN's search was repeated with up to twice the starts and other random shakes. Of their 55 forms, 51 kept their energy within 0.05 eV. The other four differed by 0.3 to 0.5 eV (20 to 35% of r²SCAN's mean gap), two each way, so a search can miss a lower form. In cells four times as large, relaxed again in r²SCAN at the lower cutoff and with no new search, 55 formation energies moved by 0.13 eV, and 39 levels by 0.12 (root mean squares; both about 9% of that gap). Those of charged added O, of two holes and of two trapped electrons moved by up to 0.5. At the same structures, 16 r²SCAN levels differed in VASP by 0.04 eV, and 47 formation energies by 0.08 (root mean squares; 3 and 6% of that gap).", "lab_check": "No energy or level of this defect in an amorphous film was compared with a measurement, so those and their trends with composition are unchecked. In crystals, the enthalpies of making ZnF₂ and GaF₃ from their metals' oxides and F₂, with O₂ given off, were compared with measured ones, at 298 K and with r²SCAN's harmonic modes. HSE06's were 2.5% off (0.05 eV for each F; a root mean square), within our bar of 0.2 eV, r²SCAN's and DD-PBE0's 3%, and HISS's 6%. HSE06's gap of amorphous InGaZnO₄ is 21% under measured ones, and DD-PBE0's and HISS's are 8 to 9% over.", "cell": {"atoms": "In12 Ga60 O108", "side_Å": 13.06, "film's_density_g/cm³": 5.5}, "site": "cell 3, site 95, an O that was chosen at random, apart from its cell's others", "cell's_gap_eV": {"r²SCAN": 2.07, "HSE06": 3.22, "DD-PBE0": 4.42, "HISS": 4.27, "HSE06, relaxed": 3.26}, "calculated_static_permittivity_in_the_correction": 11.8, "charges": [{"charge": "−1", "starting_structures": "45", "it_is": "a fluoride ion", "its_anions": [{"atom": "F", "its_metals_(and_how_many_O_each_has)": "Ga at 1.98 Å (4 O), Ga at 2.04 Å (4 O)", "Bader_charge_e": -0.8}], "from_the_chosen_site_Å": 2.91, "film's_change": {"furthest_move": "O by 0.71 Å", "move_over_0.5_Å": "1 O"}, "atoms_within_3.5_Å_xyz": "F 0.00 0.00 0.00; Ga 1.34 1.37 -0.48; Ga 0.71 -1.42 -1.27; O 2.08 -0.16 -1.27; O 0.11 2.47 0.50; O 0.21 -2.59 0.05; O -0.77 -1.36 -2.42; In -1.01 1.76 2.06; O -2.17 1.23 -1.59; O 0.56 2.14 -1.98; Ga -1.07 2.75 -1.05; O -0.90 -0.08 3.12; O 1.98 -1.41 2.19; Ga -1.66 0.13 -3.02", "its_own_atoms'_wavenumbers_cm⁻¹": [382, 360, 153], "formation_energy_eV": {"r²SCAN": -3.19, "HSE06": -3.17, "DD-PBE0": -3.71, "HISS": -3.73, "HSE06, relaxed": -3.2}, "of_which_the_images'_correction_in_r²SCAN_eV": 0.12, "to_add_for_a_free_energy_eV": {"against": "1 bar of F₂", "100 °C": 0.33, "250 °C": 0.45}}], "note_on_the_runs": "A run of rough relaxations has up to four, with the time of all and the steps of the longest.", "run_times": ["rough r²SCAN relaxations of a search, in our DFT code, 14 runs (180 to 181 atoms): 92 to 1,912 s each on 4 vCPUs (AMD EPYC, Intel Xeon).", "relaxations with a learned potential, and not DFT (181 atoms): 8 s on one shared H100.", "r²SCAN relaxation and single point, in our DFT code, 2 runs (180 to 181 atoms): 192 to 259 s each on 8 vCPUs (AMD EPYC).", "single points in HSE06, DD-PBE0, HISS, with the search for lower states, in our DFT code, 2 runs (180 to 181 atoms): 43 to 53 s each on one H100.", "HSE06 relaxation and single point, in our DFT code, 2 runs (180 to 181 atoms): 25 to 29 s each on one H100.", "r²SCAN force constants by finite differences, in our DFT code, 2 runs (180 to 181 atoms): 268 to 354 s each on 8 vCPUs (AMD EPYC).", "the molecule F₂ in each method, with its modes, in our DFT code (2 atoms): 280 s on 8 vCPUs (Intel Xeon).", "single points in r²SCAN, HSE06, DD-PBE0, HISS, with the search for lower states, in our DFT code (180 atoms): 137 s on one H100.", "single points in HSE06, with the search for lower states, in our DFT code (180 atoms): 44 s on one H100."]}